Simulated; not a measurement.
{"formula": "Ba2YCu3O7", "space_group": "Pmmm", "property": "sound speeds, the Debye temperature, and rough estimates of the thermal conductivity", "method": {"name": "Christoffel's equation for sound, starting from the crystal as relaxed in PBE", "program": "dft", "run_in": "PBE", "by_quantity": ["Debye temperature, longitudinal speed of sound, transverse speed of sound: PBE, from the elastic constants"], "in_general": "The elastic constants, from strained cells in the ground state's own method, give the speeds and the Debye temperature. Cahill's model gives the conductivity of a glass, and Slack's formula a rough one for the crystal, with no scattering calculated and the anharmonicity guessed from Poisson's ratio. In our test on 51 measured crystals, with r²SCAN's elastic constants, Slack's was typically off by a factor of 2.6, either way. The ground state's own program gives the stresses. Our own scripts fit the elastic constants to them, and apply the published formulas."}, "values": {"longitudinal_sound_speed_of_a_polycrystal_in_km/s": 5.39, "shear_sound_speed_of_a_polycrystal_in_km/s": 2.94, "Debye_mean_of_the_sound_speeds_in_km/s": 3.24, "highest_sound_speed_in_any_direction_in_km/s": 6.31, "lowest_sound_speed_in_any_direction_in_km/s": 2.51, "acoustic_impedance_of_a_polycrystal_in_MRayl": 33.7, "Debye_temperature_from_the_elastic_constants_in_K": 404, "least_lattice_thermal_conductivity_at_300_K_by_Cahill's_model_in_W/(m_K)": 0.97, "lattice_thermal_conductivity_at_300_K_by_Slack's_formula_in_W/(m_K)": null}, "structure": {"cell": {"a": 3.827, "b": 3.92, "c": 11.793}, "sites": [["Ba", "2q", 0, 0, 0.3197], ["Y", "1a", 0, 0, 0], ["Cu", "1h", 0.5, 0.5, 0.5], ["Cu", "2t", 0.5, 0.5, 0.1471], ["O", "1d", 0.5, 0, 0.5], ["O", "2r", 0, 0.5, 0.12], ["O", "2s", 0.5, 0, 0.1219], ["O", "2t", 0.5, 0.5, 0.3406]], "relaxed_in": "PBE", "starting_structure": "a measured one from the Crystallography Open Database"}, "notes_on_the_results": {"notes": ["Sound, from the elastic constants by the DFT code's PBE: in a polycrystal 5.39 km/s lengthwise and 2.94 in shear, from a bulk modulus of 110 GPa, a shear modulus of 53.9 GPa and a density of 6.25 g/cm³. Its acoustic impedance is 33.7 MRayl.", "The three waves' speeds in km/s are 5.80, 3.61 and 2.51 along a; 6.02, 3.61 and 2.78 along b; 4.62, 2.78 and 2.51 along c. Over all directions they range from 2.51 to 6.31.", "Debye temperature: 404 K, from a mean speed of 3.24 km/s, which is over the single crystal's directions and weights the slowest waves most.", "Cahill's model gives 0.97 W/(m K) at 300 K for the conductivity that its lattice would have as a glass, which is roughly the least that it could have.", "In PBE it is a metal, whose electrons carry and scatter heat, so Slack's estimate is left out."]}, "run_times": {"this_calculation": ["PBE relaxation in a fixed cell for the elastic constants, 6 runs (13 atoms, 1,836 k-points): from 3.9 min (5 steps) to 9.2 min (7 steps) on 16 vCPUs (Intel Xeon), summing to 39 min."]}}